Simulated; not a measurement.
{"formula": "Pd3CuGe2", "space_group": "Ibam", "property": "orbital make-up of the electronic states", "method": {"name": "r²SCAN, with Löwdin's projections of the states", "program": "our DFT code", "known_error": "In our tests on 61 crystals, our DFT code and VASP agreed within 0.05 eV on a centre and 1 point on a share nine times in ten, but another choice of orbitals often changes a share by 10 to 60% of itself, and typically moves a centre by 0.1 eV, or by 0.3 for an early metal's d and 0.7 for a metal's p."}, "notes": ["Our DFT code projects the states on free atoms' orbitals, made orthogonal by Löwdin's method, and our own script averages over energy, so counts and shares are approximate.", "A shell's centre is the mean energy of the middle 80% of its filled states, over all its element's atoms, and its marks are the means around their 10% and 90% points. Its count includes its share of the bonds, so a formally empty shell has one too.", "Energies are from the Fermi level, and states are counted down to −12 eV, or −17 for Ge 4s and Ge 4p. A shell may have gaps between its marks, so its centre is a mean and needn't be a level. Weight in a distant band can pull a mark far out, and the centre too.", "Densities of states are of both spins, and are converged to about 5%, except beside narrow peaks and in dips. Those at the Fermi level are averaged over about 0.1 eV, so beside a steep edge they take in its tail.", "The rest of the states lies in shells that aren't named, such as most elements' outer s, or in no orbital, as between the atoms. Most metals' empty p shells aren't projected on, so their neighbours' counts and shares take in part of that weight."], "structure": {"cell": {"a": 5.162, "b": 12.833, "c": 5.406}, "sites": [["Pd", "4a", 0, 0, 0.25], ["Pd", "8j", 0.2372, 0.3221, 0], ["Cu", "4b", 0.5, 0, 0.25], ["Ge", "8j", 0.2486, 0.1328, 0]], "relaxed_in": "r²SCAN", "starting_structure": "a calculated one from the Alexandria database"}, "values": {"filled_shells": {"Pd 4d": {"electrons_per_atom": 9.3, "centre_eV": -3.77, "lower_mark_eV": -5.8, "upper_mark_eV": -2.1}, "Cu 3d": {"electrons_per_atom": 9.7, "centre_eV": -3.64, "lower_mark_eV": -5.1, "upper_mark_eV": -2.5}, "Ge 4s": {"electrons_per_atom": 1.5, "centre_eV": -9.47, "lower_mark_eV": -11.1, "upper_mark_eV": -2.3}, "Ge 4p": {"electrons_per_atom": 2.8, "centre_eV": -4.44, "lower_mark_eV": -6.6, "upper_mark_eV": -1.0}}, "states_at_the_fermi_level_per_eV_per_atom": 0.49, "mean_states_per_eV_per_atom_in_ranges_from_the_fermi_level": {"−1.5 to 0 eV": 0.26, "−0.3 to 0 eV": 0.43, "0 to 0.3 eV": 0.42, "0 to 1.5 eV": 0.42}, "shares_at_the_fermi_level_percent": {"Ge 4p": 40, "Pd 4d": 35, "Ge 4s": 9, "Cu 3d": 5, "the rest": 11}, "states_at_the_fermi_level_per_eV_per_atom_of_its_element": {"Pd 4d": 0.34, "Cu 3d": 0.16, "Ge 4s": 0.13, "Ge 4p": 0.59}}, "ground_state": {"method": "r²SCAN", "program": "our DFT code", "energy_above_hull_meV_per_atom": 83, "magnetic_order": "none"}, "notes_on_the_results": {"notes": ["Within 1.5 eV of the Fermi level the density of states, per eV and atom and averaged over about 0.1 eV, is highest (0.51) at −0.05 eV. Within 1.5 eV of the Fermi level it is lowest (0.10) at −0.65 eV."]}, "run_times": {"this_property": ["Our DFT code, r²SCAN single point with density of states (12 atoms, 8×8×8 k-mesh, 14×14×14 k-mesh for the density of states): 1.9 min on 16 vCPUs (Intel Xeon)."]}}